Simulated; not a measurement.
{"formula": "(ClO2)SbF6", "space_group": "P2/c", "property": "effective masses", "method": {"name": "r²SCAN+rVV10 without spin–orbit coupling or phonons, as the bare bands' conductivity masses, averaged over each edge's carriers at 300 K", "program": "The DFT code and BoltzTraP2 26.3.1"}, "notes": ["A carrier's mass is the harmonic mean over directions.", "The distance to the next band is the least at one k-point, among the states within 0.1 eV of the edge.", "Values are capped at 50 mₑ. A heavier mass is only rough, and the interpolation's noise can make it far too light.", "Coordinates of k are in the reciprocal axes of the conventional cell.", "The remaining notes are on the crystal's structure and ground state.", "In a crystal of molecules, the gap in r²SCAN+rVV10 was typically 35 to 45% narrower than by G₀W₀ in our tests."], "values": {"electron_mass_mₑ": 3.7, "electron_masses_by_direction_mₑ": {"at 10° from a": 1.4, "at 10° from the normal to the ab plane": 8.3, "along b": "over 50"}, "electron_density_of_states_mass_mₑ": 7.5, "effective_density_of_conduction_states_at_300_K_per_cm3": 5.1e+20, "conduction_bottom_at": "zone-boundary point k = (0.5, 0, −1)", "distance_to_the_next_conduction_band_eV": 0.0, "hole_mass_mₑ": 15, "hole_masses_by_direction_mₑ": {"at 2° from a": 7.4, "along b": 21, "at 2° from the normal to the ab plane": 44}, "hole_density_of_states_mass_mₑ": 19, "effective_density_of_valence_states_at_300_K_per_cm3": 2e+21, "valence_top_at": "zone-boundary point k = (0.5, 0.5, −1)", "distance_to_the_next_valence_band_eV": 0.0}, "structure": {"cell": {"a": 7.002, "b": 5.662, "c": 10.148, "beta": 136.21}, "sites": [["Sb", "2e", 0, 0.0104, 0.25], ["Cl", "2f", 0.5, 0.6258, 0.25], ["O", "4g", 0.2987, 0.4967, 0.0793], ["F", "4g", 0.2209, 0.2395, 0.7877], ["F", "4g", 0.2306, 0.2402, 0.289], ["F", "4g", 0.2237, 0.0044, 0.5136]], "relaxed_in": "r²SCAN+rVV10", "starting_structure": "a measured one from the Crystallography Open Database"}, "ground_state": {"method": "r²SCAN+rVV10", "program": "dft", "energy_above_hull_meV_per_atom": 0, "magnetic_order": "none"}, "notes_on_the_results": {"notes": ["Electrons, whose edge lies at the zone-boundary point k = (0.5, 0, −1): 1.45 mₑ at 10° from a, 8.28 at 10° from the normal to the ab plane and 610 along b, with a harmonic mean of 3.68. Their density-of-states mass, with all bands and valleys, is 7.46 mₑ. At the edge's own wavevector, the next band lies 0.24 eV higher. Among the states within 0.1 eV of the edge, that vertical distance falls to zero.", "The remaining notes are on the crystal's structure and ground state.", "Its volume ends 6% smaller than in the measured structure from which it began. The calculation leaves out thermal and zero-point expansion."], "on_the_method": {"known_error": "We have no test on crystals of molecules or on bands as narrow as its electrons' and holes', whose masses depend strongly on the functional, and whose real carriers often hop as small polarons."}}, "run_times": {"this_property": ["r²SCAN+rVV10 single point with band energies, 5 runs (20 atoms, 36 k-points): from 9 s (bands at 190 k-points) to 17 s (bands at 320 k-points) on 16 vCPUs (AMD EPYC), summing to 65 s.", "BoltzTraP2, band interpolation and Boltzmann transport (20 atoms, 13 bands, 504 irreducible k-points): 8 s on 4 vCPUs (Intel Xeon).", "Together these used 18 vCPU-minutes."]}}